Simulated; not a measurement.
{"material": "amorphous SiO₂/largely crystalline HfO₂ with an oxide layer of 75% P and 25% Po", "family": "dipole layers between amorphous silica and largely crystalline hafnia", "design": {"dopant": "P", "codopant": "Po", "share": 25}, "added_cations_1e14_per_cm2": {"P": 5.44, "Po": 1.81}, "method": "Learned potentials made this structure. NEP89 quenched the two films, and PET-MAD relaxed them, and then, with every mass set to 25 u, melted the middle of the stack at 5000 K, held it at 3200 K for 4.5 ps, cooled it to 1400 K in 9 ps and then to 100 K, and relaxed it. r²SCAN at 500 eV (PAW, Γ point, dipole correction) then relaxed it for up to 12 steps, towards 0.12 eV/Å. Atoms tagged 0 stayed where the potentials put them, and those tagged 2 moved as one body. The undoped stacks' and crystalline oxides' values were calculated beforehand in the DFT code, with the same PAW files. A threshold shift is the vacuum step of a blank, which is the same stack with a layer of HfO₂, less this stack's. In trials with P alone, no chain of bonds joined the silica to the hafnia in 3 of 16 cells. The shift of such a cell is that of two separate faces with the oxide between them, and not of a bonded gate stack.", "check_against_measurements": "This method missed its check: for six elements, differences between mean shifts were 0.32 V off, where 0.25 was allowed and predicting no change gives 0.44. That supports a large change's direction, and not its size. The other quantities are unchecked. No measured shift was compared for P. No measured shift was compared for Po.", "limits": "There is no silicon channel, gate metal or fixed charge, and the layer was put at the interface by hand. The potentials have no explicit long-range electrostatics. PET-MAD's energies favour large dipoles more than r²SCAN's do, so it probably exaggerates differences between layers. The slab's free faces can set its gap. The melt's height is fixed by an assumed volume for each oxide, which the added thickness mostly repeats.", "note": "This is one small glass. Its step scatters from glass to glass by 0.6 to 1.2 V, depending on the layer, so only the mean of many is a prediction. A state's shares are as the DFT code divides it among the atoms, and another division would give other shares.", "zero_of_the_shifts": "The blank only adds HfO₂ to HfO₂, which should shift nothing, yet its vacuum step lies 0.26 ± 0.05 V from that of the stack with no layer, for an unknown cause. So the zero of these shifts is unsure by about that much, and those from the blank were mostly more negative than the measured ones.", "threshold_shift_of_all_cells_V": {"mean": -1.216, "standard_error": 0.086, "cells": 121, "mean_from_the_stack_with_no_layer": -0.967}, "r2SCAN": {"vacuum_step_hafnia_less_silica_eV": 0.474, "slab_gap_eV": 2.775, "highest_filled_state_shares": {"Si": 0.0, "O": 0.95, "Hf": 0.05, "P": 0.0, "Po": 0.0}, "lowest_empty_state_shares": {"Si": 0.01, "O": 0.44, "Hf": 0.07, "P": 0.01, "Po": 0.46}, "threshold_shift_V": -2.018, "largest_force_left_eV_per_angstrom": 0.11, "dopants": {"P": {"effective_coordination_number": 3.88, "oxygen_bond_angstrom": 1.537, "share_of_its_oxygens_on_Si": 0.14, "share_of_its_oxygens_on_Hf": 0.73}, "Po": {"effective_coordination_number": 3.32, "oxygen_bond_angstrom": 2.039, "share_of_its_oxygens_on_Si": 0.0, "share_of_its_oxygens_on_Hf": 1.0}}, "Si_O_Si_bridges": 46, "oxygens_on_one_Si": 4, "O_O_bonds": 0}, "structure_from_the_learned_potentials": {"cell_angstrom": [10.5, 10.5, 30.0], "elements": "Si O Si Si Si O O O O Si O O Si O O O O O Si O O Si O O Si Si O Si O Si O O O O Si O O Si O Si O O O Si Si O Si Si Si O Si O O O Si O O O O O O O O Si O O O O O Si O O Hf O Hf O O O O O O Hf O O O Hf Hf O Hf O O Hf Hf Hf O O Hf O Hf O O Hf Hf Hf O Hf O O O Hf O O Hf Hf Hf O O O O O O Hf O O Hf O O O O O O O O O O Hf O O Hf Hf O O O O O O O O O O O O P O O O O P O Po P O O Po P P O P O O O", "tags": "000010011100010000011100110110011101101110000110110000111001101111001000221212122212212122222111211121122122221122122121122111222221111112111111111111111111111111111111111", "positions_angstrom": [[8.664, 9.329, 6.231], [10.185, 8.838, 6.17], [7.684, 6.596, 6.084], [7.259, 2.282, 8.51], [8.848, 8.353, 11.087], [2.057, 10.131, 6.152], [5.978, 1.662, 7.716], [2.79, 5.44, 11.219], [4.492, 7.269, 11.96], [2.834, 2.39, 9.056], [9.453, 3.037, 5.237], [3.985, 9.291, 7.627], [4.941, 5.082, 6.257], [10.263, 0.293, 9.704], [10.035, 4.465, 7.486], [1.264, 8.725, 8.216], [8.048, 9.364, 7.751], [1.68, 3.224, 8.283], [7.469, 8.053, 8.551], [1.608, 0.767, 12.694], [3.598, 7.281, 9.47], [1.908, 9.7, 12.318], [6.226, 5.941, 5.741], [8.746, 0.332, 5.621], [5.319, 4.357, 9.15], [4.016, 6.336, 10.728], [8.416, 2.32, 7.395], [8.925, 0.722, 10.589], [4.199, 3.206, 9.269], [5.539, 1.998, 6.17], [4.389, 0.881, 5.9], [0.638, 5.954, 12.574], [0.967, 8.585, 13.088], [7.738, 1.253, 9.652], [3.386, 0.126, 6.942], [2.44, 1.893, 10.535], [0.582, 4.846, 10.021], [2.026, 5.938, 6.105], [10.162, 8.197, 10.148], [4.779, 8.884, 11.903], [6.804, 3.709, 9.095], [6.88, 1.986, 5.248], [7.811, 8.13, 5.483], [4.512, 8.522, 8.929], [0.859, 4.606, 8.4], [8.913, 1.881, 11.789], [2.344, 2.108, 12.119], [1.22, 8.806, 6.594], [1.296, 4.918, 11.501], [5.243, 5.346, 10.407], [9.922, 4.499, 5.857], [8.8, 5.603, 5.462], [1.813, 5.718, 7.706], [5.887, 7.891, 8.41], [10.456, 7.272, 13.229], [1.482, 3.481, 12.292], [8.578, 9.906, 11.438], [4.932, 5.23, 7.861], [3.539, 5.602, 5.639], [1.814, 9.503, 10.708], [3.463, 9.474, 12.697], [0.9, 5.006, 5.341], [4.813, 9.37, 10.333], [0.644, 9.356, 9.6], [7.659, 7.87, 10.138], [9.076, 7.547, 12.443], [4.967, 3.49, 5.946], [1.839, 7.519, 5.852], [10.077, 6.994, 14.811], [8.409, 1.913, 5.824], [7.998, 6.759, 7.699], [3.024, 1.074, 8.185], [6.24, 5.31, 23.237], [7.352, 3.56, 22.946], [4.41, 0.216, 20.58], [10.073, 0.057, 22.749], [6.051, 9.157, 12.82], [7.682, 1.811, 24.76], [7.231, 4.344, 16.928], [4.873, 1.807, 24.712], [10.072, 3.553, 22.745], [3.576, 0.057, 24.336], [5.31, 3.386, 14.473], [2.104, 0.056, 22.944], [7.353, 0.062, 22.947], [8.527, 9.688, 18.06], [0.988, 1.807, 23.226], [2.734, 3.873, 18.873], [0.99, 8.807, 23.228], [2.432, 8.808, 24.758], [2.431, 1.81, 24.752], [8.828, 3.557, 24.333], [0.99, 5.306, 23.227], [2.856, 6.103, 18.647], [4.92, 10.256, 18.724], [6.149, 5.32, 21.021], [6.241, 8.811, 23.235], [8.542, 2.363, 20.761], [10.261, 6.979, 20.378], [1.056, 6.699, 18.92], [4.824, 0.06, 22.752], [5.165, 7.075, 20.647], [10.108, 3.652, 20.554], [8.827, 0.059, 24.335], [7.684, 5.308, 24.763], [10.323, 2.039, 17.167], [10.126, 1.808, 24.705], [4.874, 5.308, 24.711], [2.102, 7.057, 22.945], [6.238, 1.81, 23.236], [3.894, 7.78, 19.27], [8.233, 0.251, 14.35], [3.576, 7.056, 24.337], [3.574, 3.557, 24.336], [7.372, 5.566, 18.487], [10.071, 7.056, 22.745], [4.874, 8.807, 24.708], [5.182, 5.068, 18.386], [2.431, 5.307, 24.757], [5.245, 6.051, 15.458], [0.831, 2.011, 21.066], [8.83, 7.057, 24.336], [7.684, 8.813, 24.762], [0.671, 5.256, 21.134], [4.702, 3.91, 20.27], [3.594, 5.616, 20.521], [4.823, 7.058, 22.752], [10.126, 5.305, 24.702], [4.823, 3.557, 22.753], [2.103, 3.559, 22.94], [10.126, 8.802, 24.704], [6.308, 1.338, 21.038], [6.434, 7.377, 18.792], [9.126, 8.47, 19.443], [5.696, 8.918, 21.148], [5.122, 8.632, 17.766], [8.868, 5.431, 19.841], [7.352, 7.061, 22.952], [5.403, 4.278, 16.425], [6.587, 9.564, 14.715], [4.222, 2.737, 17.134], [4.809, 8.799, 15.508], [10.28, 0.314, 18.036], [0.821, 8.597, 21.156], [7.98, 4.246, 12.031], [8.543, 6.582, 16.899], [3.888, 2.198, 12.778], [9.496, 8.828, 16.422], [2.957, 4.83, 16.686], [6.852, 9.47, 16.864], [8.364, 1.759, 16.376], [6.591, 3.14, 19.39], [7.908, 2.878, 12.499], [10.328, 1.652, 15.01], [8.272, 2.738, 14.042], [3.98, 2.126, 20.524], [5.442, 0.88, 14.347], [2.876, 3.424, 17.4], [1.76, 2.543, 16.875], [3.675, 7.168, 15.07], [8.819, 1.524, 14.931], [10.135, 3.285, 18.598], [7.758, 7.894, 14.853], [0.535, 0.023, 20.34], [7.298, 1.912, 20.008], [5.234, 2.164, 13.597], [2.473, 10.369, 20.039], [8.925, 7.554, 15.8], [6.402, 2.25, 12.459], [3.328, 7.467, 17.016], [7.684, 0.811, 19.017]]}, "structure_after_r2SCAN": {"cell_angstrom": [10.5, 10.5, 30.0], "elements": "Si O Si Si Si O O O O Si O O Si O O O O O Si O O Si O O Si Si O Si O Si O O O O Si O O Si O Si O O O Si Si O Si Si Si O Si O O O Si O O O O O O O O Si O O O O O Si O O Hf O Hf O O O O O O Hf O O O Hf Hf O Hf O O Hf Hf Hf O O Hf O Hf O O Hf Hf Hf O Hf O O O Hf O O Hf Hf Hf O O O O O O Hf O O Hf O O O O O O O O O O Hf O O Hf Hf O O O O O O O O O O O O P O O O O P O Po P O O Po P P O P O O O", "tags": "000010011100010000011100110110011101101110000110110000111001101111001000221212122212212122222111211121122122221122122121122111222221111112111111111111111111111111111111111", "positions_angstrom": [[8.664, 9.329, 6.231], [10.185, 8.838, 6.17], [7.684, 6.596, 6.084], [7.259, 2.282, 8.51], [8.891, 8.426, 11.068], [2.057, 10.131, 6.152], [5.978, 1.662, 7.716], [2.832, 5.529, 11.275], [4.622, 7.364, 11.91], [2.836, 2.397, 9.048], [9.453, 3.037, 5.237], [3.985, 9.291, 7.627], [4.941, 5.082, 6.257], [10.284, 0.345, 9.594], [10.035, 4.465, 7.486], [1.264, 8.725, 8.216], [8.048, 9.364, 7.751], [1.68, 3.224, 8.283], [7.469, 8.053, 8.551], [1.722, 0.845, 12.701], [3.61, 7.292, 9.484], [1.999, 9.8, 12.251], [6.226, 5.941, 5.741], [8.746, 0.332, 5.621], [5.322, 4.361, 9.153], [4.071, 6.379, 10.754], [8.416, 2.32, 7.395], [8.966, 0.781, 10.502], [4.204, 3.208, 9.262], [5.539, 1.998, 6.17], [4.389, 0.881, 5.9], [0.667, 6.028, 12.555], [1.07, 8.669, 12.986], [7.705, 1.2, 9.602], [3.386, 0.126, 6.942], [2.4, 1.935, 10.513], [0.635, 4.888, 10.014], [2.026, 5.938, 6.105], [10.207, 8.255, 10.137], [4.878, 8.986, 11.809], [6.807, 3.713, 9.074], [6.88, 1.986, 5.248], [7.811, 8.13, 5.483], [4.512, 8.522, 8.929], [0.859, 4.606, 8.4], [8.978, 2.058, 11.558], [2.394, 2.202, 12.093], [1.22, 8.806, 6.594], [1.334, 4.989, 11.503], [5.258, 5.349, 10.409], [9.922, 4.499, 5.857], [8.8, 5.603, 5.462], [1.813, 5.718, 7.706], [5.887, 7.891, 8.41], [10.54, 7.385, 13.175], [1.522, 3.558, 12.281], [8.684, 9.991, 11.404], [4.932, 5.23, 7.861], [3.539, 5.602, 5.639], [1.857, 9.623, 10.644], [3.556, 9.543, 12.612], [0.9, 5.006, 5.341], [4.822, 9.453, 10.244], [0.669, 9.416, 9.573], [7.692, 7.933, 10.132], [9.141, 7.621, 12.412], [4.967, 3.49, 5.946], [1.839, 7.519, 5.852], [10.233, 7.226, 14.769], [8.409, 1.913, 5.824], [7.998, 6.759, 7.699], [3.024, 1.074, 8.185], [6.447, 6.03, 22.773], [7.559, 4.281, 22.482], [4.592, 0.89, 20.098], [10.28, 0.778, 22.285], [6.196, 9.339, 12.6], [7.889, 2.532, 24.296], [7.36, 4.847, 16.616], [5.08, 2.528, 24.248], [10.279, 4.274, 22.281], [3.783, 0.778, 23.872], [5.419, 3.699, 14.17], [2.311, 0.777, 22.48], [7.56, 0.783, 22.483], [8.703, 10.355, 17.678], [1.195, 2.528, 22.762], [2.578, 4.564, 18.385], [1.197, 9.528, 22.764], [2.639, 9.529, 24.294], [2.638, 2.53, 24.288], [9.035, 4.278, 23.87], [1.197, 6.027, 22.763], [2.9, 6.743, 18.318], [5.096, 10.88, 18.254], [6.374, 6.034, 20.529], [6.448, 9.532, 22.771], [8.812, 2.966, 20.409], [10.38, 7.695, 20.001], [1.131, 7.438, 18.487], [5.031, 0.781, 22.288], [5.31, 7.776, 20.224], [10.337, 4.365, 20.134], [9.034, 0.78, 23.871], [7.891, 6.029, 24.299], [10.362, 2.682, 16.766], [10.333, 2.529, 24.241], [5.081, 6.029, 24.247], [2.309, 7.778, 22.481], [6.445, 2.531, 22.772], [3.97, 8.448, 18.929], [8.441, 0.551, 13.992], [3.783, 7.777, 23.873], [3.781, 4.278, 23.872], [7.459, 6.011, 18.286], [10.278, 7.777, 22.281], [5.081, 9.528, 24.244], [5.241, 5.514, 18.013], [2.638, 6.028, 24.293], [5.41, 6.449, 15.08], [1.059, 2.724, 20.604], [9.037, 7.778, 23.872], [7.891, 9.534, 24.298], [0.914, 5.979, 20.666], [4.894, 4.573, 19.952], [3.76, 6.225, 20.125], [5.03, 7.778, 22.288], [10.333, 6.026, 24.238], [5.03, 4.278, 22.289], [2.31, 4.28, 22.476], [10.333, 9.523, 24.24], [6.49, 2.073, 20.596], [6.487, 7.862, 18.388], [9.2, 9.184, 19.106], [5.893, 9.62, 20.661], [5.232, 9.189, 17.399], [9.044, 6.072, 19.566], [7.559, 7.782, 22.488], [5.549, 4.732, 16.106], [6.792, 9.861, 14.468], [4.142, 3.335, 16.749], [4.984, 9.151, 15.174], [10.49, 0.956, 17.64], [0.985, 9.316, 20.689], [8.122, 4.454, 11.609], [8.745, 7.017, 16.836], [3.971, 2.364, 12.607], [9.678, 9.248, 16.175], [3.031, 5.513, 16.22], [7.024, 9.979, 16.53], [8.453, 2.066, 16.007], [6.914, 3.89, 19.054], [7.969, 3.128, 12.169], [10.415, 2.133, 14.603], [8.267, 3.046, 13.716], [4.143, 2.801, 19.975], [5.67, 1.185, 14.084], [2.842, 4.119, 16.937], [1.713, 3.313, 16.307], [3.802, 7.518, 14.819], [8.937, 1.857, 14.565], [10.139, 3.919, 18.177], [7.94, 8.196, 14.718], [0.737, 0.746, 19.915], [7.562, 2.604, 19.634], [5.358, 2.448, 13.348], [2.67, 11.039, 19.616], [9.102, 7.919, 15.691], [6.446, 2.557, 12.119], [3.466, 8.006, 16.703], [7.887, 1.523, 18.604]]}, "run_times": ["melt and quench of 2 cells with the learned potential PET-MAD, 64 runs (171 atoms): 2,550 to 6,141 s each on 4 vCPUs (AMD EPYC, Intel Xeon).", "r²SCAN relaxation, 126 runs (171 atoms): 370 to 3,231 s each on 16 vCPUs (AMD EPYC, Intel Xeon).", "HSE06 single point, 4 runs (171 atoms): 713 to 1,000 s each on 16 vCPUs (AMD EPYC)."]}